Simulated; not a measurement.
{"formula": "EuYGe2O7", "space_group": "C2", "property": "electric field gradients and quadrupole couplings", "method": {"name": "r²SCAN", "program": "dft", "known_error": "In our tests on 74 crystals, none a known magnet or with a U, 83 quadrupole couplings lay typically 10% from the measured ones, but small ones can be far off, and in four salts with nearly degenerate d orbitals Fe's Mössbauer splittings were mostly 1.6 to 3 times too large."}, "notes": ["The gradients are for atoms at rest. Vzz is the tensor's principal value of largest size. A coupling is the size of eQVzz/h, for the isotope's tabulated quadrupole moment Q (Stone, IAEA, INDC(NDS)-0833, 2021). A site's number counts its element's sites in the structure's order.", "Spin–orbit coupling is left out, which can move the gradients at and beside Eu. In our tests it moved some heavy elements' by next to nothing, and Bi's in Bi₂Se₃ by over half.", "The gradients are those of the magnetic state, whose order, uneven filling of the orbitals or slight distortion can give a site a gradient or an asymmetry that the structure's symmetry forbids. Where it makes a site's atoms differ, the largest is given. An NQR line leaves out the hyperfine field of that order, which would split it.", "The remaining notes are on the crystal's structure and ground state.", "r²SCAN puts Eu's filled 4f levels too high, which narrows the gap of a compound of divalent Eu or closes it, and its volume can be 5% too small. It also binds trivalent Eu too weakly, by about 0.6 eV for each Eu atom beyond its usual error, in our test against measurement.", "Beside the open 4f shell of trivalent Ce, Eu or Yb, the gap in r²SCAN usually opens at the 4f levels, and was 4 to 8 times too narrow in our tests on five oxides.", "r²SCAN can choose the wrong magnetic order, or give one to a crystal that really has none."], "caution": "The crystal's structure or ground state is in some doubt; see the notes after the results.", "values": {"sites": {"Eu": {"Vzz_1e21_V_per_m2": null}, "Y": {"Vzz_1e21_V_per_m2": 7.84, "asymmetry": 0.78}, "Ge": {"Vzz_1e21_V_per_m2": 6.08, "asymmetry": 0.16, "isotope": "73Ge", "quadrupole_coupling_size_MHz": 28.8, "highest_NQR_line_MHz": 4.79}, "O1": {"Vzz_1e21_V_per_m2": 12.9, "asymmetry": 0.21, "Vzz_axis": "towards a neighbouring Ge", "isotope": "17O", "quadrupole_coupling_size_MHz": 7.99, "highest_NQR_line_MHz": 2.38}, "O2": {"Vzz_1e21_V_per_m2": 9.05, "asymmetry": 0.26, "Vzz_axis": "towards a neighbouring Ge", "isotope": "17O", "quadrupole_coupling_size_MHz": 5.6, "highest_NQR_line_MHz": 1.66}, "O3": {"Vzz_1e21_V_per_m2": 9.08, "asymmetry": 0.16, "Vzz_axis": "towards a neighbouring Ge", "isotope": "17O", "quadrupole_coupling_size_MHz": 5.62, "highest_NQR_line_MHz": 1.68}, "O4": {"Vzz_1e21_V_per_m2": 8.39, "asymmetry": 0.21, "Vzz_axis": "towards a neighbouring Ge", "isotope": "17O", "quadrupole_coupling_size_MHz": 5.19, "highest_NQR_line_MHz": 1.54}}}, "structure": {"cell": {"a": 7.083, "b": 9.267, "c": 4.928, "beta": 102.06}, "sites": [["Eu", "2a", 0, 0, 0], ["Y", "2a", 0, 0.6114, 0], ["Ge", "4c", 0.2238, 0.2998, 0.4105], ["O", "2b", 0, 0.2655, 0.5], ["O", "4c", 0.1072, 0.8045, 0.276], ["O", "4c", 0.226, 0.4577, 0.2173], ["O", "4c", 0.2508, 0.6469, 0.7878]], "relaxed_in": "r²SCAN", "starting_structure": "a calculated one from the Alexandria database"}, "ground_state": {"method": "r²SCAN", "program": "dft", "energy_above_hull_meV_per_atom": 28, "magnetic_order": "ferromagnetic", "kind_of_order_is_decided_in_this_method": false}, "notes_on_the_results": {"notes": ["In 10²¹ V/m², Vzz comes out as +17.7 (asymmetry 0.68) at Eu. That isn't given as a value, since the f shell isn't half full, and this calculation can't be relied on for which of its orbitals are filled.", "By Löwdin's projections, O1's p orbital along the axis of Vzz holds 1.49 electrons, and the two across it 1.82 each on average; O2's p orbital along the axis of Vzz holds 1.54 electrons, and the two across it 1.75 each on average; O3's p orbital along the axis of Vzz holds 1.53 electrons, and the two across it 1.76 each on average. These counts move charge from anions to cations, so they compare only between sites with like neighbours, and to about 0.03 electron. In our tests such counts followed large changes of a gradient, but not always those of about 10%.", "The remaining notes are on the crystal's structure and ground state.", "Its Eu has a moment of about 6 μB, which marks it as trivalent, or nearly so. The real trivalent ion has no moment in its ground state, since its orbital moment, which is left out here, cancels its spin. r²SCAN also puts its one empty majority-spin 4f level at or just above the Fermi level, which closes any real gap or makes it far too narrow.", "The magnetic order is undecided, since the lowest states are too close to rank with confidence.", "The gap depends on the order: in r²SCAN and on the same k-points, another state, with opposed spins and no net moment, has a gap that is 0.06 eV wider."]}, "run_times": {"this_property": ["r²SCAN single point with electric field gradients (11 atoms, 288 k-points, spin-polarised): 59 s on 16 vCPUs (Intel Xeon).", "r²SCAN single point (11 atoms, 288 k-points, spin-polarised): 57 s on 16 vCPUs (Intel Xeon).", "Together these used 31 vCPU-minutes."]}}